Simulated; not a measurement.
{"formula": "Ca2Ge3O8", "space_group": "C2/m", "property": "shifts of the vibrations at Γ with pressure", "method": {"name": "harmonic modes at Γ, from force constants by perturbation theory in r²SCAN, in cells with 2% less and more volume, with the shape and atoms relaxed", "program": "The DFT code, with our own scripts for the modes and their slopes", "known_error": "In our tests on 14 insulators without moments, half of 62 measured slopes, all under 10 cm⁻¹ per GPa, were met within 0.4, and nine in ten within 1.1."}, "notes": ["A Grüneisen parameter is −d ln ν/d ln V, and a slope is that times the frequency over the bulk modulus, both at zero pressure and 0 K.", "In our tests, two codes' Grüneisen parameters differed by up to 0.15 for lines above 170 cm⁻¹, and mostly by up to 0.4 for those from 90 to 150, and none under 90 was compared. For a line near 90 cm⁻¹ that pressure softens fast, they were −5.9 and −4.4.", "Polar modes are taken at their transverse frequencies.", "The cell's angles change too, so the axes' changes needn't add up to the volume's.", "The remaining notes are on the crystal's structure and ground state.", "The gap in r²SCAN is typically 20 to 30% too narrow, by our tests."], "structure": {"cell": {"a": 11.143, "b": 5.88, "c": 4.92, "beta": 110.17}, "sites": [["Ca", "4i", 0.2771, 0, 0.8354], ["Ge", "2a", 0, 0, 0], ["Ge", "4h", 0, 0.2642, 0.5], ["O", "4i", 0.0972, 0, 0.4031], ["O", "4i", 0.3948, 0, 0.5387], ["O", "8j", 0.0983, 0.2205, 0.8899]], "relaxed_in": "r²SCAN", "starting_structure": "a calculated one from the Open Quantum Materials Database"}, "values": {"highest_mode_slope_cm-1_per_GPa": 4.8, "highest_mode_gruneisen_parameter": 0.99, "least_gruneisen_parameter_of_modes_from_50_cm-1": 0.49, "modes": [{"frequency_cm-1": 131, "symmetry": "Bg", "allowed_in": "Raman", "gruneisen_parameter": 3.9, "slope_cm-1_per_GPa": 3.5, "kinetic_energy_and_motion": "Ge 77%, O 23%"}, {"frequency_cm-1": 171, "symmetry": "Au", "allowed_in": "infrared", "gruneisen_parameter": 1.68, "slope_cm-1_per_GPa": 2.0, "kinetic_energy_and_motion": "Ge 58%, Ca 33%"}, {"frequency_cm-1": 182, "symmetry": "Bg", "allowed_in": "Raman", "gruneisen_parameter": 0.49, "slope_cm-1_per_GPa": 0.6, "kinetic_energy_and_motion": "Ge 42%, O 31%, Ca 27%"}, {"frequency_cm-1": 191, "symmetry": "Bu", "allowed_in": "infrared", "gruneisen_parameter": 0.54, "slope_cm-1_per_GPa": 0.7, "kinetic_energy_and_motion": "Ge 76%, O 17%"}, {"frequency_cm-1": 221, "symmetry": "Bu", "allowed_in": "infrared", "gruneisen_parameter": 1.78, "slope_cm-1_per_GPa": 2.7, "kinetic_energy_and_motion": "Ca 71%, Ge 27%"}, {"frequency_cm-1": 225, "symmetry": "Ag", "allowed_in": "Raman", "gruneisen_parameter": 2.0, "slope_cm-1_per_GPa": 3.1, "kinetic_energy_and_motion": "Ca 88%"}, {"frequency_cm-1": 234, "symmetry": "Ag", "allowed_in": "Raman", "gruneisen_parameter": 1.89, "slope_cm-1_per_GPa": 3.0, "kinetic_energy_and_motion": "Ca 93%"}, {"frequency_cm-1": 237, "symmetry": "Au", "allowed_in": "infrared", "gruneisen_parameter": 2.34, "slope_cm-1_per_GPa": 3.8, "kinetic_energy_and_motion": "Ca 42%, Ge 37%, O 21%"}, {"frequency_cm-1": 261, "symmetry": "Bg", "allowed_in": "Raman", "gruneisen_parameter": 1.91, "slope_cm-1_per_GPa": 3.4, "kinetic_energy_and_motion": "O 67%, Ca 30%"}, {"frequency_cm-1": 262, "symmetry": "Bu", "allowed_in": "infrared", "gruneisen_parameter": 2.07, "slope_cm-1_per_GPa": 3.7, "kinetic_energy_and_motion": "Ca 60%, O 36%"}, {"frequency_cm-1": 283, "symmetry": "Ag", "allowed_in": "Raman", "gruneisen_parameter": 0.92, "slope_cm-1_per_GPa": 1.8, "kinetic_energy_and_motion": "O 95%"}, {"frequency_cm-1": 322, "symmetry": "Bg", "allowed_in": "Raman", "gruneisen_parameter": 0.96, "slope_cm-1_per_GPa": 2.1, "kinetic_energy_and_motion": "Ge 45%, Ca 39%, O 15%"}, {"frequency_cm-1": 337, "symmetry": "Bu", "allowed_in": "infrared", "gruneisen_parameter": 1.23, "slope_cm-1_per_GPa": 2.8, "kinetic_energy_and_motion": "O 56%, Ge 40%"}, {"frequency_cm-1": 353, "symmetry": "Au", "allowed_in": "infrared", "gruneisen_parameter": 1.27, "slope_cm-1_per_GPa": 3.0, "kinetic_energy_and_motion": "O 91%"}, {"frequency_cm-1": 354, "symmetry": "Bg", "allowed_in": "Raman", "gruneisen_parameter": 0.96, "slope_cm-1_per_GPa": 2.3, "kinetic_energy_and_motion": "O 78%, Ge 20%"}, {"frequency_cm-1": 361, "symmetry": "Ag", "allowed_in": "Raman", "gruneisen_parameter": 1.37, "slope_cm-1_per_GPa": 3.4, "kinetic_energy_and_motion": "Ge 71%, O 20%"}, {"frequency_cm-1": 379, "symmetry": "Au", "allowed_in": "infrared", "gruneisen_parameter": 1.37, "slope_cm-1_per_GPa": 3.5, "kinetic_energy_and_motion": "O 64%, Ge 36%; stretches Ge–O"}, {"frequency_cm-1": 387, "symmetry": "Bu", "allowed_in": "infrared", "gruneisen_parameter": 0.67, "slope_cm-1_per_GPa": 1.8, "kinetic_energy_and_motion": "O 61%, Ge 39%"}, {"frequency_cm-1": 396, "symmetry": "Bu", "allowed_in": "infrared", "gruneisen_parameter": 1.28, "slope_cm-1_per_GPa": 3.5, "kinetic_energy_and_motion": "O 76%, Ge 18%; stretches Ge–O"}, {"frequency_cm-1": 418, "symmetry": "Ag", "allowed_in": "Raman", "gruneisen_parameter": 1.11, "slope_cm-1_per_GPa": 3.2, "kinetic_energy_and_motion": "O 91%"}, {"frequency_cm-1": 429, "symmetry": "Bu", "allowed_in": "infrared", "gruneisen_parameter": 1.12, "slope_cm-1_per_GPa": 3.3, "kinetic_energy_and_motion": "O 50%, Ge 39%"}, {"frequency_cm-1": 462, "symmetry": "Ag", "allowed_in": "Raman", "gruneisen_parameter": 1.04, "slope_cm-1_per_GPa": 3.3, "kinetic_energy_and_motion": "O 96%"}, {"frequency_cm-1": 464, "symmetry": "Bg", "allowed_in": "Raman", "gruneisen_parameter": 1.46, "slope_cm-1_per_GPa": 4.6, "kinetic_energy_and_motion": "O 96%; stretches Ge–O"}, {"frequency_cm-1": 499, "symmetry": "Au", "allowed_in": "infrared", "gruneisen_parameter": 1.04, "slope_cm-1_per_GPa": 3.5, "kinetic_energy_and_motion": "O 96%; stretches Ge–O"}, {"frequency_cm-1": 538, "symmetry": "Bg", "allowed_in": "Raman", "gruneisen_parameter": 1.18, "slope_cm-1_per_GPa": 4.3, "kinetic_energy_and_motion": "O 95%; stretches Ge–O"}, {"frequency_cm-1": 554, "symmetry": "Bu", "allowed_in": "infrared", "gruneisen_parameter": 1.09, "slope_cm-1_per_GPa": 4.1, "kinetic_energy_and_motion": "O 77%, Ge 21%; stretches Ge–O"}, {"frequency_cm-1": 556, "symmetry": "Ag", "allowed_in": "Raman", "gruneisen_parameter": 1.04, "slope_cm-1_per_GPa": 3.9, "kinetic_energy_and_motion": "O 91%; stretches Ge–O"}, {"frequency_cm-1": 591, "symmetry": "Au", "allowed_in": "infrared", "gruneisen_parameter": 1.41, "slope_cm-1_per_GPa": 5.7, "kinetic_energy_and_motion": "O 93%; stretches Ge–O"}, {"frequency_cm-1": 594, "symmetry": "Bu", "allowed_in": "infrared", "gruneisen_parameter": 0.95, "slope_cm-1_per_GPa": 3.8, "kinetic_energy_and_motion": "O 72%, Ge 28%; stretches Ge–O"}, {"frequency_cm-1": 611, "symmetry": "Bu", "allowed_in": "infrared", "gruneisen_parameter": 1.12, "slope_cm-1_per_GPa": 4.7, "kinetic_energy_and_motion": "O 96%; stretches Ge–O"}, {"frequency_cm-1": 617, "symmetry": "Ag", "allowed_in": "Raman", "gruneisen_parameter": 0.86, "slope_cm-1_per_GPa": 3.6, "kinetic_energy_and_motion": "O 99%; stretches Ge–O"}, {"frequency_cm-1": 621, "symmetry": "Bg", "allowed_in": "Raman", "gruneisen_parameter": 0.99, "slope_cm-1_per_GPa": 4.2, "kinetic_energy_and_motion": "O 95%; stretches Ge–O"}, {"frequency_cm-1": 623, "symmetry": "Au", "allowed_in": "infrared", "gruneisen_parameter": 0.87, "slope_cm-1_per_GPa": 3.7, "kinetic_energy_and_motion": "O 96%; stretches Ge–O"}, {"frequency_cm-1": 708, "symmetry": "Bu", "allowed_in": "infrared", "gruneisen_parameter": 0.95, "slope_cm-1_per_GPa": 4.6, "kinetic_energy_and_motion": "O 98%; stretches Ge–O"}, {"frequency_cm-1": 709, "symmetry": "Ag", "allowed_in": "Raman", "gruneisen_parameter": 0.84, "slope_cm-1_per_GPa": 4.1, "kinetic_energy_and_motion": "O 98%; stretches Ge–O"}, {"frequency_cm-1": 710, "symmetry": "Ag", "allowed_in": "Raman", "gruneisen_parameter": 0.99, "slope_cm-1_per_GPa": 4.8, "kinetic_energy_and_motion": "O 100%; stretches Ge–O"}], "bulk_modulus_GPa": 147, "percent_change_of_axes_for_1_percent_of_volume": {"a": 0.45, "b": 0.33, "c": 0.23}}, "ground_state": {"method": "r²SCAN", "program": "dft", "energy_above_hull_meV_per_atom": 18, "magnetic_order": "none"}, "notes_on_the_results": {"notes": ["A separate calculation of its harmonic spectrum, by frozen waves, found no imaginary mode at its own wavevectors."]}, "run_times": {"this_property": ["r²SCAN relaxation in a fixed cell, 7 runs (13 atoms, 256 k-points): from 11 s (3 steps) to 40 s (5 steps) on 16 vCPUs (Intel Xeon), summing to 2.3 min.", "r²SCAN DFPT Γ-point phonons with their ground state, 3 runs (13 atoms, 60 k-points): 18 to 27 s each on 16 vCPUs (Intel Xeon), summing to 63 s.", "Together these used 54 vCPU-minutes."]}}